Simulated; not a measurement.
{"formula": "BaPd4Sn2", "space_group": "I4/mcm", "property": "Mössbauer parameters", "of": {"nucleus": "119Sn"}, "method": {"name": "r²SCAN", "program": "dft", "known_error": "In our tests its isomer shifts missed 27 measured ones by 0.12 mm/s on average, and its splittings were typically a quarter off, and too large for tin(II)."}, "notes": ["The parameters are for atoms at rest. Velocities are for the γ ray of 23.87 keV. The splitting has the sign of eQVzz, for the excited level's tabulated quadrupole moment Q of −132 mb (Stone, IAEA, INDC(NDS)-0833, 2021).", "The isomer shift is against CaSnO₃ or SnO₂, from the density at the nucleus by a straight line that is fitted to the measured shifts of 27 sites. How well it ranks similar crystals hasn't been tested.", "Spin–orbit coupling is left out, which can move the gradients at and beside Sn. In our tests it moved some heavy elements' by next to nothing, and Bi's in Bi₂Se₃ by over half."], "structure": {"cell": {"a": 8.358, "c": 8.395}, "sites": [["Ba", "4a", 0, 0, 0.25], ["Pd", "16l", 0.1456, 0.6456, 0.1632], ["Sn", "8h", 0.3498, 0.8498, 0]], "relaxed_in": "r²SCAN", "starting_structure": "a calculated one from the Alexandria database"}, "values": {"sites": {"Sn": {"isomer_shift_mm_per_s": 1.72, "quadrupole_splitting_mm_per_s": 0.79, "Vzz_1e21_V_per_m2": -8.92, "asymmetry": 0.63, "Vzz_axis": "along c (towards a neighbouring Pd)"}}}, "ground_state": {"method": "r²SCAN", "program": "dft", "energy_above_hull_meV_per_atom": 0, "magnetic_order": "none"}, "notes_on_the_results": {"notes": ["By Löwdin's projections, Sn's valence shell holds 1.38 s and 2.70 p electrons, of which the p orbital along the axis of Vzz holds 0.97 electrons, and the two across it 0.87 each on average. These counts move charge from anions to cations, so they compare only between sites with like neighbours, and to about 0.03 electron. In our tests an imbalance of under 0.2 electron followed the gradient poorly. In a few test crystals an s electron was worth about +3.6 mm/s of shift, and a p electron −0.4."]}, "run_times": {"this_property": ["r²SCAN single point with electric field gradients (14 atoms, 9×9×9 k-mesh): 16 s on 16 vCPUs (AMD EPYC).", "r²SCAN single point with electric field gradients (14 atoms, 7×7×7 k-mesh): 28 s on 4 vCPUs (AMD EPYC).", "r²SCAN single point (14 atoms, 7×7×7 k-mesh): 42 s on 4 vCPUs (AMD EPYC).", "Together these used 8.9 vCPU-minutes."]}}